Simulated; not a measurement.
{"formula": "Ti2CoSi2", "space_group": "C2/m", "property": "magnetic ground state among collinear orders", "method": {"name": "r²SCAN", "program": "dft", "known_error": "On metals of V to Ni other than oxides and halides in our tests, it told rightly whether a magnet has a net moment or is an antiferromagnet in 82 of 96, made strong magnets' net moments 14% too large on average, and gave moments to 13 of 22 that have no magnetic order. Its competing phases and elements may have used any of our builds. Put on one zero, their energies agreed within 0.13 meV per atom in nine of ten, but about one magnetic run in fifty ended in another state."}, "notes": ["The moments are spins alone, and a site's is that within a sphere whose radius is about 0.4 of its atom's shortest bond.", "A label such as Ti2 counts that element's sites, in the structure's order.", "r²SCAN puts the magnetic metals Cr, Fe and Co too low in energy beside many of their compounds, so one that has been made can seem unstable, most of all where that element is among its competing phases.", "Plain r²SCAN's moments in the antiferromagnetic metals that we tested were about right where the measured ones are large, but 1 to 2 μB too high where those are about 2 μB or less. Plain r²SCAN also gives moments, small or large, to many metals that have no magnetic order."], "caution": "Some of these results are doubtful; see the notes after them.", "structure": {"cell": {"a": 9.369, "b": 3.753, "c": 8.889, "beta": 118.12}, "sites": [["Ti", "4i", 0.0007, 0, 0.173], ["Ti", "4i", 0.1825, 0, 0.5978], ["Co", "4i", 0.2792, 0, 0.1285], ["Si", "4i", 0.3567, 0, 0.9228], ["Si", "4i", 0.4792, 0, 0.6228]], "relaxed_in": "r²SCAN", "starting_structure": "a calculated one from the Alexandria database"}, "values": {"magnetic_order": "antiferromagnetic", "kind_of_order_is_decided_in_this_method": true, "net_moment_μB_per_formula_unit": 0.0, "site_moments_μB": {"Ti2": [0.05, -0.05], "Co": [0.69, -0.69]}, "list_of_orders": [{"order": "the ground state's order (spins opposed in none of the Co–Co pairs at 2.78 Å, all at 4.63 Å, all at 5.93 Å and none at 5.97 Å)", "energy_meV_per_magnetic_atom": -10.7}, {"order": "parallel spins", "energy_meV_per_magnetic_atom": 0}, {"order": "spins opposed in none of the Co–Co pairs at 2.78 Å, all at 4.63 Å, none at 5.93 Å and none at 5.97 Å", "energy_meV_per_magnetic_atom": 4.3}, {"order": "spins opposed in half of the Co–Co pairs at 2.78 Å, none at 4.63 Å, none at 5.93 Å and half at 5.97 Å (0.4 μB on Co)", "energy_meV_per_magnetic_atom": 8.8}]}, "ground_state": {"method": "r²SCAN", "program": "dft", "energy_above_hull_meV_per_atom": 23}, "notes_on_the_results": {"notes": ["By their coarse meshes of k-points, the list's energies can be several meV off.", "Spins are parallel out to 3.75 Å, and opposed in all of the Co–Co pairs at 4.62 Å and in all at 5.05 Å. The spins form alternating (100) layers, 4.1 Å apart.", "This is the lowest state found from 13 collinear starts. The list's distances and energies, per Co, are from rougher runs with fewer k-points, on the structure relaxed from parallel spins. With the two compared states relaxed and with the full k-points, this state lies 12.7 meV per Co below parallel spins. The list leaves out further states, from +9.3 up."]}}